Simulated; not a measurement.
{"formula": "Pd3Zn10", "space_group": "Cm", "property": "Bader charges", "method": {"name": "r²SCAN, with Bader's analysis of the density", "program": "our DFT code", "known_error": "In our tests on over 100 crystals, our DFT code's and VASP's mean charges of an element differed by 0.01 e in the median, and by about 0.3 e at most, in perchlorates, where our DFT code's match a calculation with all the electrons."}, "notes": ["Sites are numbered by element in the order of the structure's list, and are given only where an element's atoms differ by 0.05 e or more.", "A Bader charge is not an oxidation state: in a salt it's usually smaller, and in an alloy it also counts how the atoms share the space.", "Our own script averages the atoms' charges, and gives any maximum of the density on a bond between two like atoms of a non-metal or metalloid to those atoms.", "Electrons between the atoms, as in an electride, count as an atom's unless the density has a maximum there."], "values": {"mean_charges_e": {"Pd": -0.69, "Zn": 0.21}, "charges_of_unlike_sites_e": {"Pd1": -0.66, "Pd2": -0.78, "Pd3": -0.71, "Pd4": -0.63, "Zn1": 0.09, "Zn2": 0.22, "Zn3": 0.25, "Zn4": 0.22, "Zn5": 0.16, "Zn6": 0.08, "Zn7": 0.21, "Zn8": 0.2, "Zn9": 0.24, "Zn10": 0.19, "Zn11": 0.23, "Zn12": 0.26, "Zn13": 0.22}, "mean_basin_volumes_Å3": {"Pd": 17.3, "Zn": 13.2}}, "structure": {"cell": {"a": 9.013, "b": 12.779, "c": 7.758, "beta": 124.37}, "sites": [["Pd", "2a", 0, 0, 0], ["Pd", "2a", 0.3631, 0, 0.6816], ["Pd", "4b", 0.0481, 0.3281, 0.3618], ["Pd", "4b", 0.1841, 0.1827, 0.9829], ["Zn", "2a", 0.0079, 0, 0.3566], ["Zn", "2a", 0.1091, 0, 0.752], ["Zn", "2a", 0.3578, 0, 0.1489], ["Zn", "2a", 0.604, 0, 0.5874], ["Zn", "2a", 0.7091, 0, 0.984], ["Zn", "2a", 0.7148, 0, 0.3389], ["Zn", "4b", 0.0338, 0.3234, 0.7001], ["Zn", "4b", 0.1792, 0.1733, 0.624], ["Zn", "4b", 0.2482, 0.1127, 0.3412], ["Zn", "4b", 0.3151, 0.3117, 0.3167], ["Zn", "4b", 0.361, 0.3629, 0.689], ["Zn", "4b", 0.4221, 0.3199, 0.0639], ["Zn", "4b", 0.4845, 0.1333, 0.9922]], "relaxed_in": "r²SCAN", "starting_structure": "a calculated one from the Materials Project"}, "ground_state": {"method": "r²SCAN", "program": "our DFT code", "energy_above_hull_meV_per_atom": 7, "magnetic_order": "none"}, "run_times": {"this_property": ["Our DFT code, r²SCAN single point with Bader charges (26 atoms, 256 k-points): 1.7 min on 16 vCPUs (Intel Xeon)."]}}